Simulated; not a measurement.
{"formula": "Cs2Ca2P6O18·2H2O", "space_group": "P2_1/c", "property": "band gap", "method": {"name": "HSE06, without phonons or spin–orbit coupling, but for the values that name the coupling", "program": "dft"}, "notes": ["Coordinates of k are in the reciprocal axes of the conventional cell."], "structure": {"cell": {"a": 9.067, "b": 12.355, "c": 9.869, "beta": 116.74}, "sites": [["Cs", "4e", 0.0636, 0.202, 0.045], ["Ca", "4e", 0.4119, 0.604, 0.7252], ["H", "4e", 0.3187, 0.1612, 0.4695], ["H", "4e", 0.4279, 0.2359, 0.0003], ["P", "4e", 0.1007, 0.5212, 0.8417], ["P", "4e", 0.2622, 0.0147, 0.8573], ["P", "4e", 0.3184, 0.6144, 0.1372], ["O", "4e", 0.089, 0.0616, 0.732], ["O", "4e", 0.1138, 0.0987, 0.3449], ["O", "4e", 0.1482, 0.5663, 0.009], ["O", "4e", 0.1853, 0.5864, 0.7703], ["O", "4e", 0.244, 0.5153, 0.4951], ["O", "4e", 0.2858, 0.5955, 0.2832], ["O", "4e", 0.318, 0.7331, 0.1152], ["O", "4e", 0.3873, 0.0971, 0.8673], ["O", "4e", 0.4022, 0.2046, 0.5505], ["O", "4e", 0.46, 0.5486, 0.1478]], "relaxed_in": "r²SCAN", "starting_structure": "a calculated one from the Materials Project"}, "values": {"band_gap_eV": 7.23, "gap_type": "indirect", "valence_top_at": "zone-boundary point k = (0.5, 0.5, 0)", "conduction_bottom_at": "Γ", "least_direct_gap_eV": 7.28, "least_direct_gap_at": "Γ", "band_gap_with_spin_orbit_eV": 7.23}, "ground_state": {"method": "r²SCAN", "program": "dft", "energy_above_hull_meV_per_atom": 19, "band_gap_eV": 6.1, "magnetic_order": "none"}, "notes_on_the_results": {"notes": ["Spin–orbit coupling doesn't change the gap in r²SCAN on this structure, and so is taken not to change HSE06's."], "on_the_method": {"known_error": "In our tests on 19 crystals other than halides to which it gave over 6 eV, HSE06 missed the measured gap, mostly an edge of absorption, by 0.65 eV on average, and was usually too narrow."}}, "run_times": {"this_property": ["HSE06 single point with band energies (68 atoms, 6 k-points, bands at 6 k-points): 46 s on 32 vCPUs (AMD EPYC).", "r²SCAN+SOC single point with band energies (68 atoms, 12 k-points, with a search for the band edges over many further k-points): 77 s on 16 vCPUs (AMD EPYC).", "Together these used 45 vCPU-minutes.", "Of these, the runs added for a study of the band edges with spin–orbit coupling (methods run: r²SCAN+SOC) used 21 vCPU-minutes.", "A calculation may also rest on runs that weren't added for it."]}}